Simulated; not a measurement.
{"material": "amorphous Co₇₇Y₂₃", "nominal_atomic_percent": {"Co": 77.0, "Y": 23.0}, "how_its_cells_were_made": "The learned potential PET-OMat-S 1.0 cooled 4 melts of about 100 atoms (starting temperature 1600 to 1900 K) at 13 to 15 K/ps, with its pressure corrected to DFT's, to 45% of their starting temperature, and then to 300 K in a few ps. VASP, in r²SCAN at one k-point, with collinear spin from a ferromagnetic start, then relaxed each glass's atoms and volume at 0 K. So fast a quench leaves more disorder than a real glass has, and the composition may really crystallise or unmix.", "cell": "Number 1 of 4. One cell's values scatter about the glass's.", "atoms_in_the_cell": {"Co": 77, "Y": 23}, "structure": {"method": "A learned potential's quench, relaxed in r²SCAN by VASP.", "cubic_cell_side_angstrom": 11.495, "positions_angstrom": {"Co": [[5.07, 10.61, 5.14], [2.14, 4.25, 8.64], [11.06, 10.67, 9.68], [10.72, 1.75, 3.95], [6.55, 2.86, 4.37], [4.01, 6.46, 9.33], [10.07, 9.32, 3.49], [5.58, 0.07, 9.85], [4.65, 1.35, 4.3], [3.68, 4.43, 10.37], [0.98, 0.88, 5.26], [4.62, 2.98, 6.17], [0.76, 5.78, 5.3], [10.83, 7.18, 4.09], [4.33, 3.49, 3.38], [8.03, 6.71, 10.58], [0.6, 3.37, 5.05], [6.79, 9.74, 3.4], [2.74, 4.62, 6.31], [8.58, 1.63, 4.82], [1.37, 9.35, 10.24], [10.7, 7.16, 6.51], [6.32, 1.56, 11.43], [7.11, 1.59, 9.02], [7.38, 10.59, 5.65], [8.01, 5.5, 1.1], [6.69, 3.27, 7.31], [3.19, 8.1, 10.78], [9.64, 4.16, 11.32], [9.27, 6.77, 2.6], [1.71, 6.69, 3.21], [11.23, 8.82, 8.05], [8.35, 1.4, 7.02], [2.2, 2.82, 11.17], [5.19, 8.74, 1.95], [4.5, 4.73, 7.85], [3.49, 8.8, 3.63], [5.5, 1.64, 2.1], [6.03, 4.43, 2.22], [0.11, 11.12, 3.45], [4.53, 3.23, 0.69], [7.88, 5.1, 3.4], [3.12, 6.87, 5.14], [7.63, 0.13, 1.44], [8.77, 2.04, 10.78], [3.51, 0.67, 6.25], [6.08, 1.11, 6.31], [7.05, 10.98, 7.96], [2.44, 4.68, 3.98], [4.41, 7.14, 7.04], [2.73, 11.1, 4.3], [11.47, 2.92, 0.5], [2.99, 7.52, 1.49], [6.66, 7.01, 2.89], [7.83, 11.26, 10.61], [1.61, 0.36, 10.72], [11.03, 7.99, 10.32], [8.9, 3.22, 8.32], [9.96, 6.52, 0.28], [4.7, 10.81, 7.77], [5.6, 10.81, 0.71], [3.61, 9.2, 6.17], [4.26, 6.45, 3.08], [3.61, 8.84, 8.5], [4.73, 10.95, 2.87], [0.27, 4.31, 7.21], [2.75, 2.48, 4.89], [5.41, 8.19, 4.67], [3.12, 4.85, 1.72], [3.86, 1.04, 0.01], [3.49, 10.61, 10.05], [9.05, 11.34, 3.33], [6.82, 0.55, 3.76], [6.06, 8.98, 6.88], [10.6, 2.15, 6.53], [9.3, 0.47, 8.96], [1.76, 2.43, 6.98]], "Y": [[8.38, 2.67, 2.04], [8.81, 9.0, 8.86], [0.19, 8.36, 1.54], [2.68, 10.3, 1.28], [1.37, 5.74, 11.16], [1.08, 8.93, 5.05], [8.17, 8.84, 1.06], [10.09, 10.86, 6.16], [6.84, 6.27, 8.09], [5.62, 5.34, 5.15], [9.27, 4.44, 5.7], [4.03, 2.04, 8.86], [10.1, 5.72, 8.94], [5.83, 8.91, 10.01], [1.64, 10.98, 7.83], [10.51, 0.26, 0.72], [8.26, 7.88, 5.17], [5.25, 6.35, 0.4], [11.18, 4.72, 2.6], [6.79, 4.0, 10.35], [2.05, 1.95, 2.36], [1.67, 6.97, 7.9], [11.47, 2.35, 9.33]]}}, "density": {"method": "The volume that VASP's r²SCAN gave after the learned potential's quench.", "known_error": "Against 31 measured amorphous metals it was 3% high on average, and its root-mean-square error in a change was 9%.", "g_per_cm3": 7.2}}